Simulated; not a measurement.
{"formula": "Ca3Mg2Cu2P4", "space_group": "P-3m1", "property": "lattice thermal conductivity", "of": {"temperature_K": 300}, "method": {"name": "the phonons' Boltzmann equation with three-phonon, four-phonon and isotope scattering, and wave-like tunnelling between branches, on forces from r²SCAN", "program": "The DFT code, phono3py 4.13 and FourPhonon 1.3, with our own scripts for the force constants", "known_error": "In our test of r²SCAN near 300 K on 44 crystals that are bonded in three dimensions, it lay typically 13% above single crystals' measured values and 50% above polycrystals', and one in ten was off by a factor of 2."}, "notes": ["The crystal is taken as perfectly ordered, and any mixing of its elements on one kind of site, as in a solid solution, would usually lower the conductivity, and greatly if their masses differ widely.", "The conductivity is a mean over directions, for the perfect lattice as it is at 0 K, whether or not that survives to this temperature.", "The force constants were fitted to the forces in 92 randomly displaced supercells, with Born charges found by perturbation theory with r²SCAN.", "The strongest bonds set the cubic forces' share, which says little of a loosely held atom.", "The carriers' medians are weighted by the heat that each mode carries, and that of the free path needn't be the product of the other two. These medians follow whichever modes still carry the heat, so more scattering can raise them.", "Branches are counted from the lowest at each wavevector.", "The phonons' mesh has 675 wavevectors, and a listed mode's share of the heat is that of all its equivalent wavevectors together. The modes nearest Γ also stand for the longer waves that the mesh misses, so their shares, and those of the lowest frequencies, depend on the mesh.", "Tunnelling between branches is in the conductivity, and is left out of the shares of the heat and of the medians.", "An element's sites are numbered in the order in which the structure lists them.", "Wavevectors q are in the reciprocal axes of the conventional cell."], "structure": {"cell": {"a": 4.104, "c": 14.827}, "sites": [["Ca", "1a", 0, 0, 0], ["Ca", "2c", 0, 0, 0.2617], ["Mg", "2d", "1/3", "2/3", 0.4369], ["Cu", "2d", "1/3", "2/3", 0.8685], ["P", "2d", "1/3", "2/3", 0.1309], ["P", "2d", "1/3", "2/3", 0.6175]], "relaxed_in": "r²SCAN", "starting_structure": "a calculated one, made by putting other elements into a structure from the Materials Project or the Crystallography Open Database and relaxing it with the learned potential PET-OMat"}, "values": {"conductivity_W_per_m_K": 5.4, "conductivity_by_axis_W_per_m_K": {"a": 6.3, "b": 6.3, "c": 3.6}, "isotopically_pure_conductivity_W_per_m_K": 5.5, "conductivity_in_100_nm_grains_W_per_m_K": 3.9, "conductivity_by_axis_within_one_100_nm_grain_W_per_m_K": {"a": 4.8, "b": 4.8, "c": 2.2}, "frequency_below_which_heat_is_carried_in_100_nm_grains_cm-1": {"50%": 97, "90%": 187}, "percent_of_heat_by_the_lowest_three_branches_in_100_nm_grains": 43, "lattice_thermal_diffusivity_mm2_per_s": 2.8, "isochoric_heat_capacity_MJ_per_m3_K": 1.91, "heat_carriers": {"median_free_path_nm": 24, "median_speed_km_per_s": 3.0, "median_lifetime_ps": 8.0, "percent_of_heat_capacity_that_carries_half_the_heat": 1.7}, "frequency_below_which_heat_is_carried_cm-1": {"50%": 83, "90%": 167}, "percent_of_heat_by_frequency_cm-1": {"0 to 25": 2, "25 to 50": 26, "50 to 75": 16, "75 to 100": 19, "100 to 125": 16, "125 to 150": 7, "150 to 175": 5, "175 to 200": 3, "200 to 225": 2, "over 225": 4}, "percent_of_heat_by_branch": {"1": 17, "2": 16, "3": 20, "4": 7, "5": 9, "6": 5, "7 to 33": 25}, "modes_that_carry_the_most_heat": [{"branch": 3, "at": "q = (1/15, 0, 0)", "equivalent_wavevectors": 6, "frequency_cm-1": 43, "speed_km_per_s": 6.6, "lifetime_ps": 28, "percent_of_heat": 6.5}, {"branch": 3, "at": "q = (0, 0, 1/3)", "equivalent_wavevectors": 2, "frequency_cm-1": 42, "speed_km_per_s": 5.3, "lifetime_ps": 44, "percent_of_heat": 3.2}, {"branch": 1, "at": "q = (0, 1/15, 1/3)", "equivalent_wavevectors": 6, "frequency_cm-1": 36, "speed_km_per_s": 3.5, "lifetime_ps": 43, "percent_of_heat": 2.9}, {"branch": 1, "at": "q = (1/15, 0, 1/3)", "equivalent_wavevectors": 6, "frequency_cm-1": 36, "speed_km_per_s": 3.5, "lifetime_ps": 41, "percent_of_heat": 2.8}, {"branch": 5, "at": "q = (1/15, 1/15, 1/3)", "equivalent_wavevectors": 12, "frequency_cm-1": 83, "speed_km_per_s": 5.3, "lifetime_ps": 9.9, "percent_of_heat": 2.3}, {"branch": 2, "at": "q = (1/15, 0, 0)", "equivalent_wavevectors": 6, "frequency_cm-1": 26, "speed_km_per_s": 4.0, "lifetime_ps": 28, "percent_of_heat": 2.3}, {"branch": 1, "at": "q = (1/15, 0, 0)", "equivalent_wavevectors": 6, "frequency_cm-1": 24, "speed_km_per_s": 3.8, "lifetime_ps": 29, "percent_of_heat": 2.1}, {"branch": 3, "at": "q = (1/15, 1/15, 0)", "equivalent_wavevectors": 6, "frequency_cm-1": 71, "speed_km_per_s": 5.4, "lifetime_ps": 14, "percent_of_heat": 1.7}], "heat_capacity_weighted_anharmonic_linewidth_percent_of_frequency": 1.3, "cubic_forces_at_classical_thermal_displacements_percent_of_harmonic": 19, "four_phonon_percent_of_heat_carrying_phonons_scattering": 6, "tunnelling_percent_of_conductivity": 4}, "ground_state": {"method": "r²SCAN", "program": "dft", "energy_above_hull_meV_per_atom": 16, "magnetic_order": "none"}, "notes_on_the_results": {"notes": ["The conductivity would be 7% higher without four-phonon scattering, and 1% lower in the relaxation-time approximation.", "Our own correction for the longest sound waves, which phono3py's mesh samples poorly, gives 11% of the conductivity.", "The grains' walls are taken to scatter every phonon. The conductivity in grains includes 0.20 W/(m K) of tunnelling, which was calculated again with the walls' scattering added to the modes' widths. The values by axis within one grain include tunnelling.", "Tunnelling isn't calculated again for the mean values without four-phonon scattering and with one isotope of each element, but is held at 0.20 W/(m K).", "By the fitted force constants, the lowest optical mode at Γ is 76 cm⁻¹, moving the atoms mostly perpendicular to c, with 54% of its kinetic energy on Cu, 22% on Ca (22% on Ca2) and 22% on P (19% on P1); and the lowest mode of the waves that double the cell, at A, is 41 cm⁻¹, moving the atoms mostly perpendicular to c, with 48% of its kinetic energy on Cu, 29% on Ca (17% on Ca1 and 12% on Ca2) and 23% on P (21% on P1). A mode can be low because its atoms are heavy, so these shares needn't show which atom is held most loosely.", "A separate calculation of its harmonic spectrum, by frozen waves, found no imaginary mode at its own wavevectors.", "The remaining notes are on the crystal's structure and ground state.", "At its size, the gap in r²SCAN is typically 20 to 40% too narrow, by our tests, and can be under half the real one."]}, "run_times": {"this_property": ["Drawing of randomly displaced supercells: 1 s on 4 vCPUs (AMD EPYC).", "r²SCAN single point, 86 runs: from 8 s (33 atoms, 16 k-points) to 32 s (55 atoms, 24 k-points) on 16 vCPUs, summing to 22 min.", "r²SCAN single point, 10 runs (55 atoms, 4 k-points): 20 to 26 s each on 4 vCPUs (AMD EPYC), summing to 3.9 min.", "r²SCAN DFPT permittivity and Born charges with their ground state (11 atoms, 98 k-points, 576-point k-mesh for the density and further k-points of its own for the field's response): 52 s on 16 vCPUs (Intel Xeon).", "phono3py and FourPhonon, phonon Boltzmann transport with three-phonon scattering and randomly sampled four-phonon processes, after a fit of force constants to given forces (11 atoms, 675 three-phonon q-points): 3.1 min on 16 vCPUs (AMD EPYC).", "Together these used 7.1 vCPU-hours."]}}